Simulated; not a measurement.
{"formula": "Pt9GaAl2", "space_group": "P4/mmm", "property": "orbital make-up of the electronic states", "method": {"name": "r²SCAN, with Löwdin's projections of the states", "program": "our DFT code", "known_error": "In our tests on 61 crystals, our DFT code and VASP agreed within 0.05 eV on a centre and 1 point on a share nine times in ten, but another choice of orbitals often changes a share by 10 to 60% of itself, and typically moves a centre by 0.1 eV, or by 0.3 for an early metal's d and 0.7 for a metal's p."}, "notes": ["Our DFT code projects the states on free atoms' orbitals, made orthogonal by Löwdin's method, and our own script averages over energy, so counts and shares are approximate.", "A shell's centre is the mean energy of the middle 80% of its filled states, over all its element's atoms, and its marks are the means around their 10% and 90% points. Its count includes its share of the bonds, so a formally empty shell has one too.", "Energies are from the Fermi level, and states are counted down to −12 eV, or −17 for Ga 4s, Ga 4p and Al 3p. A shell may have gaps between its marks, so its centre is a mean and needn't be a level. Weight in a distant band can pull a mark far out, and the centre too.", "Densities of states are of both spins, and are converged to about 5%, except beside narrow peaks and in dips. Those at the Fermi level are averaged over about 0.1 eV, so beside a steep edge they take in its tail.", "The rest of the states lies in shells that aren't named, such as most elements' outer s, or in no orbital, as between the atoms. Most metals' empty p shells aren't projected on, so their neighbours' counts and shares take in part of that weight.", "These states are calculated without spin–orbit coupling, which would split Pt 5d."], "values": {"filled_shells": {"Pt 5d": {"electrons_per_atom": 8.9, "centre_eV": -3.56, "lower_mark_eV": -6.2, "upper_mark_eV": -1.1}, "Ga 4s": {"electrons_per_atom": 1.3, "centre_eV": -6.56, "lower_mark_eV": -9.7, "upper_mark_eV": -0.6}, "Ga 4p": {"electrons_per_atom": 2.1, "centre_eV": -4.91, "lower_mark_eV": -7.9, "upper_mark_eV": -1.6}, "Al 3p": {"electrons_per_atom": 2.1, "centre_eV": -5.04, "lower_mark_eV": -8.0, "upper_mark_eV": -1.6}}, "states_at_the_fermi_level_per_eV_per_atom": 0.69, "mean_states_per_eV_per_atom_in_ranges_from_the_fermi_level": {"−1.5 to 0 eV": 0.78, "−0.3 to 0 eV": 0.66, "0 to 0.3 eV": 0.56, "0 to 1.5 eV": 0.24}, "shares_at_the_fermi_level_percent": {"Pt 5d": 84, "Al 3p": 3, "Ga 4p": 2, "Ga 4s": 1, "the rest": 10}, "states_at_the_fermi_level_per_eV_per_atom_of_its_element": {"Pt 5d": 0.77, "Ga 4s": 0.091, "Ga 4p": 0.15, "Al 3p": 0.14}}, "structure": {"cell": {"a": 3.895, "c": 11.69}, "sites": [["Pt", "1a", 0, 0, 0], ["Pt", "2e", 0, 0.5, 0.5], ["Pt", "2g", 0, 0, 0.3343], ["Pt", "4i", 0, 0.5, 0.1691], ["Ga", "1c", 0.5, 0.5, 0], ["Al", "2h", 0.5, 0.5, 0.3327]], "relaxed_in": "r²SCAN", "starting_structure": "a calculated one from the Alexandria database"}, "ground_state": {"method": "r²SCAN", "program": "our DFT code", "energy_above_hull_meV_per_atom": 16, "magnetic_order": "none"}, "notes_on_the_results": {"notes": ["Within 1.5 eV of the Fermi level the density of states, per eV and atom and averaged over about 0.1 eV, is highest (1.19) at the lower end of that range. Within 1.5 eV of the Fermi level it is lowest (0.066) at +0.80 eV."]}, "run_times": {"this_property": ["Our DFT code, r²SCAN single point with density of states (12 atoms, 243 k-points, 1,734-point k-mesh for the density of states): 20 s on 16 vCPUs (AMD EPYC)."]}}